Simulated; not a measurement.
{"formula": "LaGe3", "space_group": "Cmcm", "property": "optical response and colour of a metal", "method": {"name": "r²SCAN", "program": "dft", "known_error": "In our tests on 21 metals, its reflectance near 633 nm missed the measured one by 4 percentage points in the median, but by 19 to 28 in copper, TiN and AuAl₂, and in an earlier test by 38 in VN."}, "notes": ["The spectrum is that of independent particles, without local fields or spin–orbit coupling. The free electrons' damping isn't calculated, but taken as 0.1 eV. The transitions between bands are smeared by 0.1 eV, and their lifetimes, which would smooth peaks and dips, are left out.", "r²SCAN misplaces the f levels of La, so the transitions from or to them are unreliable.", "The lowest plasmon is taken as the first energy at which ε₁ rises through zero with an ε₂ under 2, or under 5 if that zero is sharp. The strongest peak of energy loss can lie far higher. Over 8 eV ε₁ often grazes zero, so the plasmon can be many eV wide, and another zero could have counted. Its energy hasn't been tested against measurement."], "structure": {"cell": {"a": 4.122, "b": 22.647, "c": 3.983}, "sites": [["La", "4c", 0, 0.0872, 0.25], ["Ge", "4c", 0, 0.4669, 0.25], ["Ge", "4c", 0, 0.6942, 0.25], ["Ge", "4c", 0, 0.8031, 0.25]], "relaxed_in": "r²SCAN", "starting_structure": "a calculated one from the Alexandria database"}, "values": {"unscreened_plasma_energy_of_free_electrons_eV": 5.02, "least_unscreened_plasma_energy_over_polarisations_eV": 1.87, "polarisation_of_plasmon_and_onset": "along c", "lowest_plasmon_eV": 14.64, "interband_onset_eV": null, "reflectance_percent": {"450 nm": 50, "550 nm": 57, "633 nm": 59, "650 nm": 60}, "permittivity_at_633_nm": {"ε1": -3.8, "ε2": 14}, "interband_ε2": {"0.5 eV": 54, "0.75 eV": 45, "1 eV": 41, "1.25 eV": 24, "1.5 eV": 19, "2 eV": 13, "3 eV": 13, "5 eV": 9.1}, "plasmonic_quality_−ε1/ε2_at_633_nm": 0.28, "colour_CIELAB": {"L*": 80, "a*": 0, "b*": 6, "C*": 6}, "sunlight_absorbed_by_an_opaque_piece_percent": 38, "daylight_through_a_10_nm_film_percent": 27, "width_of_hyperbolic_range_eV": 0.0, "absorption_of_a_small_sphere_in_water_um2_per_um3": {"400 to 700 nm": 17, "700 to 1350 nm": 3.6}, "mean_interband_ε2_from_800_to_2500_nm": 36}, "ground_state": {"method": "r²SCAN", "program": "dft", "energy_above_hull_meV_per_atom": 79, "magnetic_order": "none"}, "notes_on_the_results": {"notes": ["A reflectance is a flat surface's at normal incidence, and the colour is that of its mirror reflection in daylight. They and ε are means over polarisations. The film is free-standing, and the sunlight is AM1.5G. The sphere is far smaller than the wavelength, and a value for a range is a mean over photon energy.", "The crystal is so anisotropic that the film is calculated from the whole tensor of ε, and not from its mean. The film's value is the daylight that passes through flat grains which are much wider than the wavelength, averaged over all their orientations, for unpolarised light that falls face on. A single crystal 10 nm thick would pass 24 to 30%, depending on its orientation. A film whose grains are far smaller than its thickness would pass 28%, by Bruggeman's effective medium. We haven't tested either model of the grains against a measured film, and grains of a size between them can give a value outside both.", "The free electrons' plasma energy is 5.02 eV (5.9 along a, 1.9 along b and 6.1 along c). The plasmon is given for light polarised along c, where the crystal conducts best. With the transitions between bands, the lowest plasmon lies at 14.64 eV, where that polarisation's ε₁ rises through zero and ε₂, with the free electrons' part, is 0.31.", "Up to 8 eV, the mean ε₂ of the transitions between bands has a local peak of 15 at 3.4 eV. For light polarised along c, the ε₂ of the transitions between bands is already over 1 at 0.3 eV, the lowest energy that is looked at, so no onset is given. A clear window, in which it stays under 1 just above the plasmon, is looked for only where the plasmon lies under 5 eV.", "At 633 nm, by axis, ε is −11 + 13i along a, 12 + 12i along b and −12 + 16i along c. Depending on the polarisation, it reflects 68% along a, 41% along b and 68% along c, a contrast of 28 points by the unrounded values.", "The absorption of a small sphere of it in water has no strong, clear peak between 0.5 and 5 eV, but rises to 64 μm² per μm³ by 5 eV. The sphere's plasmon needs ε₁ near −3.5 and a small ε₂.", "From 0.35 eV to 4.15 eV, ε₁ is negative for one polarisation and positive for another. But to count as hyperbolic it has to be larger in size than ε₂ in both, and no such range is 0.05 eV wide. Within that stretch it comes nearest at 0.68 eV, where ε is −82 + 73i along a, 18 + 18i along b and −44 + 67i along c."]}, "run_times": {"this_property": ["r²SCAN single point with independent-particle optics (8 atoms, 324 k-points, 131 bands, k·p interpolation between the k-points): 3.3 min on 4 vCPUs (Intel Xeon)."]}}